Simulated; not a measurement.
{"formula": "Y2P4O13", "space_group": "C222_1", "property": "refractive index and optical absorption", "method": {"name": "r²SCAN by independent particles, moved to HSE06's gap, without excitons, local fields, phonons or spin–orbit coupling", "program": "dft", "known_error": "In our tests on 54 crystals with direct gaps over 1.2 eV, it missed the refractive index measured below the gap by 3% on average, while Abbe numbers were about a quarter too high, and absorption near the edge was often only half the measured."}, "notes": ["The onsets share the error of HSE06's gap. In our tests on 19 crystals other than halides to which it gave over 6 eV, HSE06 missed the measured gap, mostly an edge of absorption, by 0.65 eV on average, and was usually too narrow.", "The remaining notes are on the crystal's structure and ground state.", "The gap in r²SCAN is typically 20 to 30% too narrow, by our tests."], "caution": "The crystal's structure or ground state is in some doubt; see the notes after the results.", "values": {"refractive_index_at_long_wavelengths": 1.6, "electronic_permittivity": 2.57, "refractive_index_at_589_nm": 1.61, "refractive_index_at_589_nm_by_polarisation": {"along a": 1.59, "along b": 1.62, "along c": 1.63}, "birefringence_at_long_wavelengths": 0.034, "birefringence_at_589_nm": 0.035, "abbe_number": 74, "onset_of_direct_absorption_at_1_per_μm_eV": 8.22, "onset_above_band_gap_eV": 0.61, "onset_of_direct_absorption_at_10_per_μm_eV": 8.4, "direct_absorption_at_589_nm_per_μm": 0, "efficiency_of_an_ideal_solar_cell_0.5_μm_thick_by_direct_absorption_percent": 0.0}, "structure": {"cell": {"a": 7.041, "b": 17.35, "c": 8.588}, "sites": [["Y", "8c", 0.2502, 0.1465, 0.1467], ["P", "8c", 0.2138, 0.4359, 0.2737], ["P", "8c", 0.2407, 0.1594, 0.5008], ["O", "4b", 0, 0.4109, 0.25], ["O", "8c", 0.0789, 0.3518, 0.9032], ["O", "8c", 0.0787, 0.1574, 0.3828], ["O", "8c", 0.2044, 0.0837, 0.6062], ["O", "8c", 0.2092, 0.1162, 0.8962], ["O", "8c", 0.2336, 0.4797, 0.7017], ["O", "8c", 0.244, 0.2278, 0.6067]], "relaxed_in": "r²SCAN", "starting_structure": "a calculated one from the Materials Project"}, "ground_state": {"method": "r²SCAN", "program": "dft", "energy_above_hull_meV_per_atom": 7, "magnetic_order": "none"}, "notes_on_the_results": {"notes": ["Every transition is moved up by 1.17 eV, which makes the least direct gap 7.61 eV, as in HSE06. That is also its band gap.", "The transition across r²SCAN's least direct gap, at Γ, is weak: its Kane energy 2|p|²/m is 0.02 eV, as a mean over polarisations (0.00 along a, 0.00 along b and 0.05 along c). The first transition at that point whose mean Kane energy is 1 eV or more lies 1.29 eV higher.", "Direct absorption that is under 1 per μm, but can still matter in a thick piece, begins at the least direct gap of 7.61 eV.", "The polarisations' onsets lie close together: their spread, from where one reaches 1 per μm to where all do, is 0.03 eV.", "Up to 15 eV, the mean ε₂, smoothed, has peaks of 2.2 at 9.2 eV and 3.1 at 11.7 eV.", "The remaining notes are on the crystal's structure and ground state.", "Learned potentials relaxed some other structures of this formula and put them higher, and DFT didn't calculate them, so one may still be lower."]}, "run_times": {"this_property": ["HSE06 single point with band energies (38 atoms, 3×3×3 k-mesh, bands at 2 k-points): 68 s on 16 vCPUs (AMD EPYC).", "r²SCAN single point with independent-particle optics, 2 runs (38 atoms, 36 k-points): 59 s (1 k-point for the optics, 98 empty bands) and 14 min (140 empty bands) on 4 vCPUs (AMD EPYC).", "Together these used 79 vCPU-minutes."]}}